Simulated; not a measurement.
{"formula": "YScSeS", "space_group": "R3m", "property": "plasma frequency and Fermi velocity", "method": {"name": "r²SCAN", "program": "The DFT code and BoltzTraP2 26.3.1", "known_error": "In our tests on 28 metals, its plasma frequencies missed the measured ones by 13% in the median and were mostly too high, most of all in the magnets Fe and FeSn, at 1.7 and 2.6 times the measured."}, "notes": ["BoltzTraP2 interpolated the bands from 663 irreducible k-points. The sums over the Fermi surface are at 300 K, without spin–orbit coupling. The plasma frequency is Drude's, unscreened. All electrons are taken to have one mean free path λ, which isn't calculated. Correlations that make electrons heavier are left out."], "caution": "Some of these results are doubtful; see the notes after them.", "structure": {"cell": {"a": 3.795, "c": 20.123}, "sites": [["Y", "3a", 0, 0, 0], ["Sc", "3a", 0, 0, 0.1855], ["Se", "3a", 0, 0, 0.4282], ["S", "3a", 0, 0, 0.5895]], "relaxed_in": "r²SCAN", "starting_structure": "a calculated one from the Alexandria database"}, "values": {"plasma_frequency_eV": 1.3, "rms_fermi_velocity_1e5_m_per_s": 3.16, "resistivity_times_mean_free_path_1e-16_ohm_m2": 96.7, "lowest_plasma_frequency_eV": 1.06, "highest_plasma_frequency_eV": 1.4, "resistivity_times_mean_free_path_along_best_axis_1e-16_ohm_m2": 82.2, "resistivity_times_mean_free_path_along_worst_axis_1e-16_ohm_m2": 149}, "ground_state": {"method": "r²SCAN", "program": "dft", "energy_above_hull_meV_per_atom": 56, "magnetic_order": "none"}, "notes_on_the_results": {"notes": ["The plasma frequency is 1.40 eV in the ab plane and 1.06 along c, with a root mean square of 1.30. On their own k-mesh, these sums have 0.14 states per eV and atom at the Fermi level.", "The resistivity times λ is 82.2 × 10⁻¹⁶ Ω m² in the ab plane and 149 along c, with a harmonic mean of 96.7.", "In this method it has few carriers, whose number rests on a slight overlap of the bands, so these figures are only rough.", "The remaining notes are on the crystal's structure and ground state.", "Another structure of this formula, one from our own calculations in space group P6_3mc, lies 51 meV per atom below the crystal."]}, "run_times": {"this_property": ["r²SCAN single point with band energies, 4 runs (4 atoms, 578 k-points): from 10 s (bands at 98 k-points) to 15 s (bands at 320 k-points) on 4 vCPUs (AMD EPYC), summing to 53 s.", "r²SCAN single point with band energies (4 atoms, 578 k-points, bands at 663 k-points): 9 s on 16 vCPUs (AMD EPYC).", "BoltzTraP2, band interpolation and Boltzmann transport, 3 runs (4 atoms, 3 bands): from 2 s (98 irreducible k-points) to 4 s (663 irreducible k-points) on 4 vCPUs (Intel Xeon), summing to 9 s.", "Together these used 6.5 vCPU-minutes."]}}